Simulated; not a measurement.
{"formula": "KFe2(HSeO3)(SeO3)3", "space_group": "P2", "property": "refractive index and optical absorption", "method": {"name": "r²SCAN+U by independent particles, moved to HSE06's gap, without excitons, local fields, phonons or spin–orbit coupling", "program": "dft", "known_error": "We have no test on magnets, and in our tests on 54 other crystals with direct gaps over 1.2 eV, it missed the refractive index measured below the gap by 3% on average."}, "notes": ["In a magnet one shift for all transitions is crude, and those within an ion's own shell, which colour many such crystals, are missing.", "The onsets share the error of HSE06's gap. In our tests on 44 magnetic insulators of 3d metals, HSE06 missed the measured gap, mostly an edge of absorption, by 0.7 eV on average, and was usually too wide.", "Coordinates of k are in the reciprocal axes of the conventional cell.", "The remaining notes are on the crystal's structure and ground state.", "In our tests on oxides, the gap in r²SCAN with a U missed measured ones by 0.5 eV on average, and was about as often too wide as too narrow.", "r²SCAN+U can choose the wrong magnetic order, or give one to a crystal that really has none."], "values": {"refractive_index_at_long_wavelengths": 1.91, "electronic_permittivity": 3.64, "refractive_index_at_589_nm": 1.97, "refractive_index_at_589_nm_by_polarisation": {"at 29° from a": 1.88, "at 21° from c": 1.99, "along b": 2.03}, "birefringence_at_long_wavelengths": 0.129, "birefringence_at_589_nm": 0.146, "abbe_number": 19, "onset_of_direct_absorption_at_1_per_μm_eV": 3.5, "onset_above_band_gap_eV": 0.06, "onset_of_direct_absorption_at_10_per_μm_eV": 3.82, "direct_absorption_at_589_nm_per_μm": 0, "efficiency_of_an_ideal_solar_cell_0.5_μm_thick_by_direct_absorption_percent": 1.3}, "structure": {"cell": {"a": 10.049, "b": 5.295, "c": 10.64, "beta": 97.21}, "sites": [["K", "1a", 0, -0.0059, 0], ["K", "1d", 0.5, 0.0812, 0.5], ["Fe", "2e", 0.2424, 0.0545, 0.7574], ["Fe", "2e", 0.2476, 0.5692, 0.2599], ["H", "2e", 0.4822, 0.3844, 0.7339], ["Se", "2e", 0.0978, 0.0783, 0.3554], ["Se", "2e", 0.2352, 0.5618, 0.5733], ["Se", "2e", 0.2731, 0.5498, 0.9379], ["Se", "2e", 0.4086, 0.0413, 0.1528], ["O", "2e", 0.0696, 0.1256, 0.6534], ["O", "2e", 0.0997, 0.777, 0.2986], ["O", "2e", 0.1443, 0.2468, 0.2304], ["O", "2e", 0.1793, 0.7512, 0.8379], ["O", "2e", 0.1944, 0.2707, 0.9028], ["O", "2e", 0.2116, 0.6351, 0.0744], ["O", "2e", 0.3047, 0.846, 0.6139], ["O", "2e", 0.3119, 0.4902, 0.4433], ["O", "2e", 0.3278, 0.3627, 0.6805], ["O", "2e", 0.3832, 0.8648, 0.2788], ["O", "2e", 0.4219, 0.3526, 0.2269], ["O", "2e", 0.4293, 0.0028, 0.8625]], "relaxed_in": "r²SCAN+U (U = 2.5 eV on Fe)", "starting_structure": "a calculated one from the Materials Project"}, "ground_state": {"method": "r²SCAN+U", "program": "dft", "energy_above_hull_meV_per_atom": 0, "magnetic_order": "ferrimagnetic"}, "notes_on_the_results": {"notes": ["Every transition is moved up by 0.96 eV, which makes the least direct gap 3.45 eV, as in HSE06. That is also its band gap.", "The transition across r²SCAN+U's least direct gap, at the zone-boundary point k = (0.5, 0, 0), is weak: its Kane energy 2|p|²/m is 0.03 eV, as a mean over polarisations. The first transition at that point whose mean Kane energy is 1 eV or more lies 2.25 eV higher.", "Some polarisation reaches 1 per μm at 3.48 eV, and at 3.63 eV all of them do, a spread of 0.14 eV. The first polarisation lies at 21° from a and the last at 46° from c, 72° apart.", "Up to 10 eV, the mean ε₂, smoothed by 0.1 eV, has peaks of 1.7 at 4.8 eV, 2.5 at 5.5 eV and 3.3 at 8.7 eV.", "The remaining notes are on the crystal's structure and ground state.", "Its opposed Fe moments are equal, as in an antiferromagnet, and it counts as ferrimagnetic only because no symmetry relates their sites."]}, "run_times": {"this_property": ["HSE06 single point with band energies (40 atoms, 12 k-points, bands at 7 k-points, spin-polarised): 1.7 min on 32 vCPUs (AMD EPYC).", "r²SCAN+U single point with independent-particle optics (40 atoms, 90 k-points, 45-point k-mesh for the optics, 318 bands, k·p interpolation between the k-points, spin-polarised): 3.8 min on 16 vCPUs (AMD EPYC).", "r²SCAN+U single point with independent-particle optics (40 atoms, 90 k-points, 1 k-point for the optics, 77 empty bands, spin-polarised): 3.5 min on 16 vCPUs (AMD EPYC).", "Together these used 2.9 vCPU-hours."]}}